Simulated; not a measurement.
{"formula": "Na2HgSnCl6", "space_group": "R3", "property": "relaxed structure and formation energy", "method": {"name": "r²SCAN+rVV10", "program": "dft"}, "notes": ["A learned potential took the relaxation's first steps, and DFT finished it. No distortion of lower symmetry was looked for, except any that an order of spins or orbitals brings, so the crystal may be unstable against one.", "The values with spin–orbit coupling rest on a further run, with no atom moved. All the others leave it out.", "The hull is built from a list of measured and predicted phases of these elements, in the same method. Most of those were relaxed by a learned potential and then loosely by DFT, which in a few left the potential's cell as it was.", "A label such as Na1 counts that element's sites, in the structure's order.", "Our list of phases has no other structure of this formula, so none was compared.", "The gap of a halide in r²SCAN+rVV10 is typically 25 to 35% too narrow, by our tests."], "structure": {"cell": {"a": 6.928, "c": 18.752}, "sites": [["Na", "3a", 0, 0, 0], ["Na", "3a", 0, 0, 0.4988], ["Hg", "3a", 0, 0, 0.6982], ["Sn", "3a", 0, 0, 0.1984], ["Cl", "9b", 0.023, 0.3458, 0.7632], ["Cl", "9b", 0.0325, 0.6663, 0.2673]], "relaxed_in": "r²SCAN+rVV10", "before_relaxation": {"source": "a calculated one from the Alexandria database", "space_group": "R3", "cell": {"a": 7.076, "c": 19.124}, "sites": [["Na", "3a", 0, 0, 0], ["Na", "3a", 0, 0, 0.4995], ["Hg", "3a", 0, 0, 0.7006], ["Sn", "3a", 0, 0, 0.2002], ["Cl", "9b", 0.03, 0.3462, 0.7664], ["Cl", "9b", 0.0384, 0.6755, 0.2702]]}}, "values": {"formation_energy_eV_per_atom": -1.437, "energy_above_hull_meV_per_atom": 73, "cohesive_energy_eV_per_atom": 2.87, "band_gap_eV": 1.94, "gap_is_direct": false, "least_direct_gap_eV": 2.29, "density_g_per_cm3": 3.69, "volume_Å3_per_atom": 25.98, "magnetic_order": "none", "formation_energy_with_spin_orbit_eV_per_atom": -1.43, "band_gap_with_spin_orbit_eV": 1.92, "least_direct_gap_with_spin_orbit_eV": 2.27, "dimensions_of_bonding": 3, "is_polar": true, "nearest_neighbours_Å": {"Hg–Cl": 2.62, "Na–Cl": 2.73, "Sn–Cl": 2.75}, "neighbours": {"Na1": "6 Cl (3 at 2.73 and 3 at 2.84 Å) [NaCl₆ octahedron, angles 83 to 101°]", "Na2": "6 Cl (3 at 2.75 and 3 at 2.83 Å) [NaCl₆ octahedron, angles 79 to 100°]", "Hg": "6 Cl (3 at 2.62 and 3 at 2.77 Å) [HgCl₆ octahedron, angles 81 to 100°]", "Sn": "6 Cl (3 at 2.75 and 3 at 2.90 Å) [SnCl₆ octahedron, angles 81 to 100°]", "Cl1": "1 Hg at 2.62 Å, 2 Na at 2.75 and 2.84 Å and 1 Sn at 2.90 Å", "Cl2": "2 Na at 2.73 and 2.83 Å, 1 Sn at 2.75 Å and 1 Hg at 2.77 Å"}, "shortest_distances_of_other_pairs_Å": {"Na–Sn": 3.72, "Na–Hg": 3.74}, "lowest_mixture_of_other_formulas": [{"formula": "Na2SnCl6", "space_group": "P2_1/c", "share_of_atoms": 0.45, "formation_energy_eV_per_atom": -1.663, "structure_is_by_analogy": true}, {"formula": "HgCl", "space_group": "I4/mmm", "share_of_atoms": 0.2, "formation_energy_eV_per_atom": -0.738, "structure_is_from": "the Materials Project"}, {"formula": "NaSn2Cl5", "space_group": "Pnnm", "share_of_atoms": 0.2, "formation_energy_eV_per_atom": -1.456, "structure_is_from": "the Materials Project"}, {"formula": "NaCl", "space_group": "Fm-3m", "share_of_atoms": 0.15, "formation_energy_eV_per_atom": -2.147, "structure_is_from": "the Materials Project"}], "energy_above_that_mixture_meV_per_atom": 73}, "notes_on_the_results": {"notes": ["Through its 6 Cl, Na1 shares a face with 1 Sn, edges with 3 Hg, and corners with 6 Na (Na–Cl–Na 130 to 133°) and 3 Sn. Through its 6 Cl, Na2 shares a face with 1 Hg, edges with 3 Sn, and corners with 6 Na (Na–Cl–Na 130 to 133°) and 3 Hg. Through its 6 Cl, Hg shares a face with 1 Na, edges with 3 Na, and corners with 3 Na and 6 Sn. Through its 6 Cl, Sn shares a face with 1 Na, edges with 3 Na, and corners with 3 Na and 6 Hg.", "The formation energy is relative to bcc Na, solid Hg, grey Sn and Cl₂ molecules.", "No moments survive from a start with parallel spins.", "The band gap is indirect, from the zone-boundary point k = (0, 0.5, 1) to the zone-boundary point k = (0.5, 0, 0.5). The least direct gap lies at a point near k = (0.55, −0.2, 0.78). Here k is in the reciprocal axes of the conventional cell."], "on_the_method": {"known_error": "On compounds with a large volume per atom in our tests, it missed measured formation enthalpies by 0.06 eV per atom and volumes by 1.7% on average. Its competing phases and elements may have used any of our builds. Put on one zero, their energies agreed within 0.13 meV per atom in nine of ten, but about one magnetic run in fifty ended in another state."}}, "run_times": {"relaxation_and_ground_state": ["The learned potential PET-MAD, first guess at the structure, which DFT may not use (10 atoms): 16 s on 4 vCPUs (AMD EPYC).", "r²SCAN+rVV10 single point, 3 runs (10 atoms): from 7 s (3×3×3 k-mesh) to 20 s (50 k-points, spin-polarised) on 4 vCPUs (Intel Xeon), summing to 45 s.", "r²SCAN+rVV10 relaxation (10 atoms, 50 k-points, 7 steps): 13 s on 16 vCPUs (Intel Xeon).", "r²SCAN+rVV10 single point with band energies, 4 runs (10 atoms, 50 k-points): from 12 s (bands at 15 k-points) to 26 s (bands at 34 k-points) on 4 vCPUs (Intel Xeon), summing to 67 s.", "r²SCAN+rVV10+SOC single point with band energies (10 atoms, 3×3×3 k-mesh, bands at 10 k-points): 10 s on 16 vCPUs (Intel Xeon).", "Together these used 15 vCPU-minutes."]}}